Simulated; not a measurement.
{"formula": "SrBi2O6", "space_group": "P-31m", "property": "point defect", "of": {"defect": "Bi on Sr's site"}, "method": {"name": "r²SCAN supercell at one k-point, searched from several starting structures in PBEsol, corrected for its size, and set against HSE06's band edges", "program": "VASP 6.6.1, with our DFT code for the band edges and the permittivity, and pydefect 0.10.1 for the correction", "known_error": "This sort of defect wasn't checked systematically, but donors' levels deeper than 0.1 eV were 0.4 eV from measured ones on average, and anion vacancies' 0.6 eV; formation energies were 0.5 eV off for Schottky and Frenkel pairs, nearly all in halides, and a like calculation of neutral oxygen vacancies was 0.8 eV off."}, "notes": ["Charges from +3 to +1 were calculated, in a supercell of 54 atoms whose images lie 9.6 Å apart. There, at one mean-value k-point, away from Γ, VASP relaxed seven defect structures with PBEsol, and then, with r²SCAN, the best at each charge that the defect held. A relaxation stops, often at its first step in the second functional, once it is predicted to gain under 4 meV more in the first or 8 meV in the second, and that gain is counted. One that runs out of steps may have up to 50 meV left. The size correction (after Kumagai and Oba) uses a static permittivity of 7.7 to 12.4 by axis.", "Places off the site weren't searched at a charge of +3, and so small an ion may lie lower at one. Only the nearest neighbours are listed, so longer bonds may be left out. In such a compound of Bi, HSE06's gap may be too wide as well as too narrow, and the levels' depths err with it. The edges' error also passes into the formation energies of charged states, and of those with a shallow or localised carrier.", "The remaining notes are on the crystal's structure and ground state.", "The gap in r²SCAN is typically 20 to 30% too narrow, by our tests."], "caution": "Some of these results are doubtful; see the notes after them.", "structure": {"cell": {"a": 5.571, "c": 5.369}, "sites": [["Sr", "1a", 0, 0, 0], ["Bi", "2d", "1/3", "2/3", 0.5], ["O", "6k", 0.3706, 0, 0.2831]], "relaxed_in": "r²SCAN", "starting_structure": "a measured one from the Crystallography Open Database"}, "values": {"host_band_gap_eV": 2.77, "stable_charges": null, "transition_levels": [{"charges": "+1/0", "above_valence_band_eV": 2.72, "below_conduction_band_eV": 0.05, "kind": "shallow donor"}], "formation_energy_with_fermi_level_at_valence_band_top_eV": {"+1": -1.84, "0": null}, "formation_energy_with_fermi_level_in_mid_gap_eV": -0.46, "growth_for_these_energies": {"chemical_potentials_from_elements_at_0_K_eV": {"Bi": -3.3, "Sr": -7.01}, "in_equilibrium_with": ["the phases into which the crystal would decompose, in its place", "solid BiO₂ from the Materials Project", "solid Sr₂Bi₂O₇ (structure by analogy)"]}}, "ground_state": {"method": "r²SCAN", "program": "our DFT code", "energy_above_hull_meV_per_atom": 21, "magnetic_order": "none"}, "notes_on_the_results": {"notes": ["Aligned by the mean electrostatic potential, HSE06's valence-band top lies 0.83 eV below r²SCAN's, and its conduction-band bottom 0.21 eV above r²SCAN's, whose gap is 1.73 eV with the supercell's settings. These values leave out spin–orbit coupling, which widens the ground state's gap by 0.04 eV. Unless it is said below, a deep level stays put while those edges move, so its depth changes by that edge's shift.", "The level (+1/0) is shallow: no supercell had that charge, and a hydrogen-like model with a calculated band mass of 0.42 free-electron masses binds it by roughly 0.05 eV. It isn't clear whether one of its orbitals shifts with a band edge from r²SCAN to HSE06, which leaves its deepest level (between 0.05 and 0.72 eV from the nearer band edge) unsettled.", "At a charge of +1, it has 6 O at 2.43 Å, where Sr had 6 O at 2.56 Å.", "By these energies the crystal can't form from O₂ at 1000 K and 1 bar (−1.10 eV for O), so, of the growths that its competing phases allow, the one that needs the least of that gas is taken, whether or not it is the best. These energies put the crystal 20 meV per atom above its competing phases of other formulas, which is within the functional's error, so it is taken as level with them, which narrows the chemical potentials' range or fixes them.", "No run was made at a charge of 0, so a deeper state there isn't ruled out. No run was made at a negative charge, since the search stops where PBEsol shows no level of the defect's own for more electrons, so such a state isn't ruled out. Not every starting structure settled in the search for a distortion that traps an electron at a charge of +3, so a lower state at a charge of +2 may have been missed.", "This method gives each carrier all of its band edge's move from r²SCAN to HSE06, or none of it, though a carrier may really take a part. Carriers in a wide orbital are given all of it, which raises the calculated state by 1.7 eV at a charge of +3 and 0.8 eV at +2, and may be too much. So the energy at a charge of +3 or +2 turns on that, and isn't settled. That leaves the list of stable charges unsettled.", "With the Fermi level near enough to the valence-band top its energy is below zero, so it would form until it had pushed the Fermi level back.", "At one or more charges, the potentials at the distant atoms, on which the correction for the supercell's size is aligned, disagree among themselves. So that correction is unusually uncertain there, and the values that it's likeliest to spoil aren't given.", "At some charges this defect may be lower with a carrier that traps itself beside it, since such a trap wasn't sought at every charge. So the values that this is likeliest to change aren't given, and the others are for the structures that were found.", "The remaining notes are on the crystal's structure and ground state.", "Learned potentials relaxed some other structures of this formula and put them higher, and DFT didn't calculate them, so one may still be lower."]}, "run_times": {"this_property": ["Our DFT code, r²SCAN single point (9 atoms, 80 k-points): 3 s on 4 vCPUs (AMD EPYC 9R45).", "Our DFT code, HSE06 single point with band energies (9 atoms, 80 k-points, bands at 1 k-point): 21 s on 16 vCPUs (AMD EPYC).", "Our DFT code, r²SCAN single point with band energies (9 atoms, 150 k-points, bands at 4 k-points): 7 s on 4 vCPUs (AMD EPYC).", "Our DFT code, r²SCAN DFPT Γ-point phonons, permittivity and Born charges with their ground state (9 atoms, 5×5×5 k-mesh, further k-points of its own for the field's response): 19 s on 16 vCPUs (AMD EPYC).", "pydefect, finite-size charge corrections, 10 runs: 2 s each on 4 vCPUs (Intel Xeon), summing to 20 s.", "Its runs, timed or not, include those on the perfect crystal, and any on an element, but not those behind its hull of competing phases."]}}